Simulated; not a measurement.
{"formula": "Sr3CaAu6Sn4", "space_group": "R-3m", "property": "orbital make-up of the electronic states", "method": {"name": "r²SCAN, with Löwdin's projections of the states", "program": "our DFT code", "known_error": "In our tests on 61 crystals, our DFT code and VASP agreed within 0.05 eV on a centre and 1 point on a share nine times in ten, but another choice of orbitals often changes a share by 10 to 60% of itself, and typically moves a centre by 0.1 eV, or by 0.3 for an early metal's d and 0.7 for a metal's p."}, "notes": ["Our DFT code projects the states on free atoms' orbitals, made orthogonal by Löwdin's method, and our own script averages over energy, so counts and shares are approximate.", "A shell's centre is the mean energy of the middle 80% of its filled states, over all its element's atoms, and its marks are the means around their 10% and 90% points. Its count includes its share of the bonds, so a formally empty shell has one too.", "Energies are from the Fermi level, and states are counted down to −12 eV, or −17 for Sn 5s and Sn 5p. A shell may have gaps between its marks, so its centre is a mean and needn't be a level. Weight in a distant band can pull a mark far out, and the centre too.", "Densities of states are of both spins, and are converged to about 5%, except beside narrow peaks and in dips. Those at the Fermi level are averaged over about 0.1 eV, so beside a steep edge they take in its tail.", "The rest of the states lies in shells that aren't named, such as most elements' outer s, or in no orbital, as between the atoms. Most metals' empty p shells aren't projected on, so their neighbours' counts and shares take in part of that weight.", "The empty d shells of Sr and Ca are projected on for the shares, and not for the counts.", "The d shells of Sr and Ca are wide enough to take in part of the neighbours' states, so their weight at the Fermi level can be too high.", "These states are calculated without spin–orbit coupling, which would split Au 5d and Sn 5p."], "values": {"filled_shells": {"Au 5d": {"electrons_per_atom": 9.8, "centre_eV": -4.52, "lower_mark_eV": -5.3, "upper_mark_eV": -3.6}, "Sn 5s": {"electrons_per_atom": 1.7, "centre_eV": -7.25, "lower_mark_eV": -8.8, "upper_mark_eV": -2.3}, "Sn 5p": {"electrons_per_atom": 3.4, "centre_eV": -2.49, "lower_mark_eV": -5.5, "upper_mark_eV": -0.4}}, "states_at_the_fermi_level_per_eV_per_atom": 0.35, "mean_states_per_eV_per_atom_in_ranges_from_the_fermi_level": {"−1.5 to 0 eV": 0.44, "−0.3 to 0 eV": 0.36, "0 to 0.3 eV": 0.26, "0 to 1.5 eV": 0.31}, "shares_at_the_fermi_level_percent": {"Sn 5p": 46, "Sr 4d": 19, "Au 5d": 12, "Ca 3d": 8, "Sn 5s": 2, "the rest": 12}, "states_at_the_fermi_level_per_eV_per_atom_of_its_element": {"Sr 4d": 0.31, "Ca 3d": 0.41, "Au 5d": 0.095, "Sn 5s": 0.025, "Sn 5p": 0.57}}, "structure": {"cell": {"a": 4.891, "c": 49.95}, "sites": [["Sr", "3a", 0, 0, 0], ["Sr", "6c", 0, 0, 0.0792], ["Ca", "3b", 0, 0, 0.5], ["Au", "6c", 0, 0, 0.1439], ["Au", "6c", 0, 0, 0.2943], ["Au", "6c", 0, 0, 0.4382], ["Sn", "6c", 0, 0, 0.2047], ["Sn", "6c", 0, 0, 0.3771]], "relaxed_in": "r²SCAN", "starting_structure": "a calculated one, made by putting other elements into a structure from the Materials Project or the Crystallography Open Database and relaxing it with the learned potential PET-OMat"}, "ground_state": {"method": "r²SCAN", "program": "our DFT code", "energy_above_hull_meV_per_atom": 34, "magnetic_order": "none"}, "notes_on_the_results": {"notes": ["Within 1.5 eV of the Fermi level the density of states, per eV and atom and averaged over about 0.1 eV, is highest (0.59) at −0.55 eV. It stays above half of that from −2.03 to +0.08 eV, which reaches beyond those 1.5 eV. Within 1.5 eV of the Fermi level it is lowest (0.22) at +0.30 eV."]}, "run_times": {"this_property": ["Our DFT code, r²SCAN single point with density of states, 2 runs (14 atoms, 9×9×9 k-mesh, 16×16×16 k-mesh for the density of states): 2.4 to 2.7 min each on 16 vCPUs.", "Of these, the runs added for the analysis of the shells (methods run: r²SCAN) used 38 vCPU-minutes.", "Of these, the runs added for the analysis of the Fermi level (methods run: r²SCAN) used 43 vCPU-minutes.", "A calculation may also rest on runs that weren't added for it."]}}